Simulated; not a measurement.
{"film": "amorphous In–Ga–Zn oxide (In:Ga:Zn = 1:3:2)", "defect": "two H in an oxygen vacancy", "method": "Plane-wave PAW DFT in VASP 6.6.1, with the potentials In_d, Ga_d_GW, Zn, O and H, at 450 eV, in a periodic amorphous cell of about 72 metal atoms, made self-consistent at the one k-point (¼, ¼, ¼). Each run begins with a rough one in PBEsol, which in a charged cell gives a BRMIX warning, as it starts from neutral atoms. Every run is a single point at a structure that r²SCAN relaxed in our DFT code, in a cell that a learned potential had quenched. A defect's structure is a minimum from a search about one site. It needn't be the lowest there, nor its charge the stable one. The cell has one defect for about 100 O, and a uniform background cancels any charge. Its O are matched to the perfect film's by the least movement, which also names any vacant site, and a distance from the defect is from the nearest of that site and its H. r²SCAN and LAK are meta-GGAs, and HSE06 is a screened hybrid. A shift is a core electron's binding energy, as XPS sees it, less its element's mean in the perfect cell. An initial-state shift has no hole, and is that of the depth of r²SCAN's 1s level, for the metals too. A shift with the hole comes from the cost in total energy of taking an electron from one atom's O 1s, In 3d, Ga 2p or Zn 2p shell and out of the cell, while the valence electrons relax, without spin, and the atoms and the other core electrons are held. That cost less the 1s level's depth is set against its mean over eight O, or two atoms of that metal, drawn at random from the perfect cell, and the difference is added to the initial-state shift. A defect's cell is aligned with the perfect one on the levels of the half of the atoms that lie furthest from the defect. The atoms described are any hydroxyl's O, the nearest metal to any H on metal and, where electrons are trapped, the nearby metal or pair of metals whose spheres gain most s electrons in r²SCAN. Beside an H, those must also match the metals that hold the electrons in our DFT code. If that leaves no O or no metal, the most changed one is added, which is that within 4 Å whose 1s level the defect moves most, up or down. In, Ga and Zn count as bonded to O within 2.65, 2.35 and 2.5 Å, and to H within 2.45, 2.2 and 2.25, and H to O within 1.3.", "film's_making": "The film is modelled by 8 cubic, periodic and stoichiometric cells of 168 atoms, with no surface and no hydrogen of their own. A learned potential cooled each from a melt, at 10 K/ps from 1,900 to 700 K, at no pressure. r²SCAN relaxed the cells to zero pressure, though a cube keeps a shear stress of about 1 GPa, and aged them: it put a vacancy (neutral, and +2) or a proton at each O, or a hydride beside each metal atom, relaxed, undid that and relaxed again, and kept any form that was over 0.04 eV lower with no O–O or metal–metal bond. A wider search can still find lower ones. A sputtered or ALD film isn't made so, and its structure may differ.", "known_errors": "An initial-state shift can have the wrong sign beside a defect: in our first 450 or so defects, r²SCAN's hole added 0.4 to 1.0 eV at a hydroxyl, and took 0.3 to 1.0 eV from a metal with trapped electrons, 0.2 ± 0.1 from a hydride's metal and 0.1 ± 0.2 from an O beside a vacancy. Beside a charged defect that was alone, with no free carriers, the shifts would be roughly 0.2 eV higher for each positive charge and lower for each negative one, which can be 100% of them, and that isn't added. The few drawn atoms leave the zero of the shifts with a hole unsure by about 0.04 eV, or 8% of a shift of 0.5 eV. In five defects' cells, a cutoff of 600 eV or four k-points moved r²SCAN's shifts by at most 0.01 eV, or 2% of their mean size. Between gases, such shifts were within about 5% of those of PySCF with all electrons, though each metal had only two or three gases. No larger cell was tried, and no second code has repeated a film.", "lab_check": "Against hydroxyls' measured O 1s shifts in eight crystalline hydroxides and oxyhydroxides, r²SCAN's were 14% (0.16 eV) off on average, mostly too small, which passes our bar of 25%. LAK's and HSE06's were 12% off. In amorphous InGaZnO₄, ZnGa₂O₄ and ZnAl₂O₄, seven separations of O 1s from a metal's line, less the same in that metal's own oxide, were 92% (0.23 eV) off in r²SCAN, which misses that bar, though the sources themselves scatter by 0.1 to 0.3 eV. The shifts of metal–metal bonds in GaSe and InSe had the right sign and were 33% too small, but are too few for a test. No shift at a vacancy or a hydride was checked.", "series": "XPS shifts: pairs of H in oxygen vacancies in amorphous In–Ga–Zn oxide (In:Ga:Zn = 1:3:2)", "cell": {"name": "cell 2, site 85", "atoms_with_no_defect": "In12 Ga36 Zn24 O96", "side_Å": 12.81, "film's_density_g/cm³": 5.48}, "charge": "+2", "hydrogen_is": "one H on metal and a hydroxyl", "metals_about_the_vacant_site_in_the_perfect_film": "GaZn3", "atoms_within_4_Å_of_the_defect_or_described_below,_by_their_numbers_in_this_cell,_xyz_in_Å": "the vacant site: 0.51 -0.05 -0.06; H 167: 0.00 0.00 0.00; H 168: -1.34 0.37 2.93; O 101: -1.07 1.27 3.23; Ga 14: -0.21 1.19 -1.04; O 162: -1.58 -1.32 2.95; Zn 58: 1.86 -0.71 -1.52; Zn 69: 2.06 0.32 1.48; Zn 60: -1.54 -1.53 0.93; Ga 27: -1.88 1.61 4.97; Ga 15: -0.56 2.59 1.97; O 130: 1.29 1.27 -2.16; O 78: 3.10 0.29 -0.27; O 121: -2.82 -0.23 0.75; O 118: -0.31 2.73 0.02; Ga 32: 0.02 -1.91 3.65; O 122: 1.15 -1.43 2.27; O 86: 0.19 -1.47 -2.44; O 126: -3.56 1.74 3.96; O 139: -0.40 -2.83 0.14; O 115: -1.87 0.94 -1.99; O 142: 2.40 -2.27 -0.29; O 165: 1.31 1.93 2.08; Ga 44: 1.26 -2.80 1.02; Ga 20: -3.05 -2.02 3.83; In 2: -4.32 0.60 1.96; O 103: -2.58 0.25 5.99; O 129: -0.13 1.62 5.76; O 96: 0.15 -1.33 5.40; O 102: -2.26 3.33 1.65; O 90: -4.52 -0.96 3.52; Zn 70: -1.69 -1.06 -2.98; Ga 23: -3.50 0.31 -0.95; Ga 19: -3.59 3.32 2.90; O 138: -3.09 -1.48 -1.62; Ga 37: -0.07 -3.44 -1.68; Ga 31: 1.11 0.24 5.90; In 10: 3.50 1.77 -1.70; Zn 54: 4.18 -1.26 0.32; O 77: 0.17 4.00 3.16; O 109: 3.73 -0.58 2.20; Zn 68: -1.63 -1.28 -6.27; O 98: 2.74 3.23 -0.28", "about_this_form": ["The film doesn't go back once this defect is undone, so its changes include a lasting rearrangement."], "atoms": [{"line": "O 1s of atom 101", "is": "a hydroxyl's O", "neighbours_(and_how_many_O_each_metal_has)": "Ga at 1.89 Å (5 O), Ga at 1.94 Å (5 O); H at 0.987 Å", "from_the_defect_Å": 0.99, "in_the_perfect_film": "Ga at 1.85 Å (5 O), Ga at 1.86 Å (5 O), In at 2.22 Å (6 O)", "moved_from_there_Å": 0.36, "initial-state_shift_in_r²SCAN_eV": 0.36, "of_which_the_change_from_the_perfect_film_eV": 0.89, "shift_with_the_hole_eV": {"r²SCAN": 1.08, "LAK": 1.21, "HSE06": 1.09}}, {"line": "Ga 2p of atom 14", "is": "the nearest metal to an H on metal", "neighbours": "O at 1.87, 1.88 and 1.92 Å; H at 1.59 Å; nearest metal Zn at 2.85 Å", "from_the_defect_Å": 1.59, "in_the_perfect_film": "O at 1.82, 1.88, 1.89 and 1.92 Å; nearest metal Zn at 2.87 Å", "moved_from_there_Å": 0.11, "initial-state_shift_in_r²SCAN_eV": 0.66, "of_which_the_change_from_the_perfect_film_eV": 0.45, "shift_with_the_hole_eV": {"r²SCAN": 0.49, "LAK": 0.49, "HSE06": 0.5}}], "other_atoms_within_4_Å": {"columns": "the atom (and its neighbours), its distance from the defect in Å, its initial-state shift in r²SCAN, and the change in that from the perfect film, in eV", "rows": ["O 162 (Ga2Zn, was InGa2Zn) 1.71 0.29 0.29", "Zn 58 (5 O, was 6 O) 2.10 0.05 0.52", "Zn 69 (4 O, was 5 O) 2.21 0.44 0.96", "Zn 60 (3 O, was 5 O) 2.36 0.95 1.11", "Ga 27 (5 O) 2.44 -0.02 0.03", "Ga 15 (5 O) 2.54 0.24 0.21", "O 130 (InGaZn2) 2.60 0.24 0.38", "O 78 (InZn3) 2.62 -0.08 0.64", "O 121 (InGaZn) 2.70 -0.47 0.17", "O 118 (Ga3) 2.75 0.62 0.07", "Ga 32 (4 O) 2.76 0.15 0.24", "O 122 (Ga2Zn, was Ga2Zn2) 2.78 0.55 0.50", "O 86 (Ga2Zn2) 2.79 0.13 0.08", "O 126 (InGa2Zn) 2.80 0.00 -0.11", "O 139 (Ga2Zn) 2.86 0.61 0.52", "O 115 (Ga3Zn) 2.89 1.04 0.21", "O 142 (InGaZn2) 2.93 0.02 0.20", "O 165 (Ga2Zn) 3.02 -0.18 0.24", "Ga 44 (4 O) 3.05 0.09 0.22", "Ga 20 (4 O) 3.07 -0.12 0.09", "In 2 (6 O) 3.14 0.28 0.20", "O 103 (Ga2Zn) 3.30 -0.21 -0.15", "O 129 (Ga2Zn) 3.31 -0.54 -0.09", "O 96 (InGa2Zn) 3.34 0.51 0.12", "O 102 (Ga2Zn) 3.35 -0.27 -0.06", "O 90 (InGa2) 3.49 0.28 -0.07", "Zn 70 (5 O, was 4 O) 3.58 0.47 -0.07", "Ga 23 (5 O) 3.64 -0.36 -0.28", "Ga 19 (4 O) 3.71 -0.26 0.19", "O 138 (InGaZn2) 3.79 -0.22 -0.14", "Ga 37 (5 O) 3.80 0.15 0.19", "Ga 31 (4 O) 3.85 0.22 0.11", "In 10 (6 O) 3.87 -0.11 0.20", "Zn 54 (4 O) 3.88 0.48 0.84", "O 77 (Ga3) 3.94 0.56 0.13", "O 109 (GaZn3, was GaZn2) 3.96 0.69 0.97", "Zn 68 (4 O) 3.97 -0.03 0.02", "O 98 (InGa2) 3.97 0.02 0.01"]}, "initial-state_shifts_in_r²SCAN_of_the_cell's_94_O_other_than_a_hydroxyl's": {"mean_change_from_the_perfect_film_of_the_21_within_4_Å_eV": 0.19, "greatest_eV": {"here": 1.09, "at_the_same_sites_in_the_perfect_film": 1.16}, "number_over_+0.8_eV": {"here": 2, "at_the_same_sites_in_the_perfect_film": 2}}, "rough_addition_to_the_shifts_beside_the_defect_if_it_were_alone,_with_no_background_or_free_carriers,_as_a_point_charge_in_the_film's_calculated_static_permittivity_eV": 0.47, "mean_seconds_for_one_hole_on_16_vCPUs,_with_the_last_two_starting_from_r²SCAN's_orbitals": {"the start in PBEsol": 196, "r²SCAN": 364, "LAK": 338, "HSE06": 2390}, "run_times": ["r²SCAN ground state, with core levels and field gradients, in VASP, 2 runs (168 to 169 atoms): 660 to 920 s each on 16 vCPUs (AMD EPYC, Intel Xeon).", "single points with a core hole in r²SCAN, then LAK, then HSE06, in VASP, 2 runs (169 atoms): 2,992 to 3,590 s each on 16 vCPUs (AMD EPYC, Intel Xeon).", "LAK ground state, with core levels and field gradients, in VASP (169 atoms): 634 s on 16 vCPUs (AMD EPYC).", "HSE06 ground state, with core levels and field gradients, in VASP (169 atoms): 4,449 s on 16 vCPUs (AMD EPYC)."]}